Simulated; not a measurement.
{"formula": "NH6PO4", "space_group": "I-42d", "property": "electric field gradients and quadrupole couplings", "method": {"name": "r²SCAN", "program": "dft", "known_error": "In our tests on 74 crystals, 83 quadrupole couplings of various elements lay typically 10% from the measured ones, and within 25% four times in five, though small ones can be far off."}, "notes": ["The gradients are for atoms at rest. Vzz is the tensor's principal value of largest size. A coupling is the size of eQVzz/h, for the isotope's tabulated quadrupole moment Q (Stone, IAEA, INDC(NDS)-0833, 2021). A site's number counts its element's sites in the structure's order.", "Our tests had no ²H, and no ¹⁴N in a molecule. Where water or a CH₃, NH₃ or NH₄ group turns, a measured coupling is an average, and can be far smaller.", "The remaining notes are on the crystal's structure and ground state.", "The gap in r²SCAN is typically 20 to 30% too narrow, by our tests."], "structure": {"cell": {"a": 7.371, "c": 7.633}, "sites": [["N", "4a", 0, 0, 0], ["H", "8d", 0.3551, 0.25, 0.125], ["H", "16e", -0.1136, 0.5185, 0.1736], ["P", "4b", 0, 0, 0.5], ["O", "16e", 0.0881, 0.6493, 0.8632]], "relaxed_in": "r²SCAN", "starting_structure": "a calculated one from the Materials Project"}, "values": {"sites": {"N": {"Vzz_1e21_V_per_m2": -0.142, "asymmetry": 0.0, "Vzz_axis": "along c", "isotope": "14N", "quadrupole_coupling_size_MHz": 0.07, "highest_NQR_line_MHz": 0.053}, "H1": {"Vzz_1e21_V_per_m2": 0.5, "asymmetry": 0.24, "isotope": "2H", "quadrupole_coupling_size_MHz": 0.034, "highest_NQR_line_MHz": 0.028}, "H2": {"Vzz_1e21_V_per_m2": 2.82, "asymmetry": 0.03, "isotope": "2H", "quadrupole_coupling_size_MHz": 0.195, "highest_NQR_line_MHz": 0.148}, "P": {"Vzz_1e21_V_per_m2": 0.73, "asymmetry": 0.0}, "O": {"Vzz_1e21_V_per_m2": 9.16, "asymmetry": 0.56, "isotope": "17O", "quadrupole_coupling_size_MHz": 5.67, "highest_NQR_line_MHz": 1.61}}}, "ground_state": {"method": "r²SCAN", "program": "dft", "energy_above_hull_meV_per_atom": 6, "magnetic_order": "none"}, "notes_on_the_results": {"notes": ["By Löwdin's projections, N's p orbital along the axis of Vzz holds 1.42 electrons, and the two across it 1.41 each on average. These counts move charge from anions to cations, so they compare only between sites with like neighbours, and to about 0.03 electron. In our tests an imbalance of under 0.2 electron followed the gradient poorly.", "The remaining notes are on the crystal's structure and ground state.", "The crystal lies 6 meV per atom above another structure of this formula, one from the Materials Project in space group Fdd2, made of separate H₂PO₄ and NH₄ groups."]}, "run_times": {"this_property": ["r²SCAN single point with electric field gradients (24 atoms, 192 k-points): 11 s on 4 vCPUs (AMD EPYC).", "r²SCAN single point (24 atoms, 192 k-points): 16 s on 4 vCPUs (AMD EPYC).", "Together these used 1.8 vCPU-minutes."]}}